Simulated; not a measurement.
{"formula": "Pd7InTe2", "space_group": "I4/mmm", "property": "electric field gradients and quadrupole couplings", "method": {"name": "r²SCAN", "program": "our DFT code", "known_error": "In our tests on 74 crystals, 83 quadrupole couplings of various elements lay typically 10% from the measured ones, and within 25% four times in five, though small ones can be far off."}, "notes": ["The gradients are for atoms at rest. Vzz is the tensor's principal value of largest size. A coupling is the size of eQVzz/h, for the isotope's tabulated quadrupole moment Q (Stone, IAEA, INDC(NDS)-0833, 2021). A site's number counts its element's sites in the structure's order.", "Spin–orbit coupling is left out, which can move the gradients at and beside In and Te. In our tests it moved some heavy elements' by next to nothing, and Bi's in Bi₂Se₃ by over half."], "caution": "Some of these results are doubtful; see the notes after them.", "structure": {"cell": {"a": 4.082, "c": 21.928}, "sites": [["Pd", "2a", 0, 0, 0], ["Pd", "4d", 0, 0.5, 0.25], ["Pd", "8g", 0, 0.5, 0.0888], ["In", "2b", 0, 0, 0.5], ["Te", "4e", 0, 0, 0.1679]], "relaxed_in": "r²SCAN", "starting_structure": "a calculated one from the Alexandria database"}, "values": {"sites": {"Pd1": {"Vzz_1e21_V_per_m2": -2.96, "asymmetry": 0.0, "isotope": "105Pd", "quadrupole_coupling_size_MHz": 47.3, "highest_NQR_line_MHz": 14.2}, "Pd2": {"Vzz_1e21_V_per_m2": 2.78, "asymmetry": 0.0, "isotope": "105Pd", "quadrupole_coupling_size_MHz": 44.4, "highest_NQR_line_MHz": 13.3}, "Pd3": {"Vzz_1e21_V_per_m2": 3.66, "asymmetry": 0.19, "isotope": "105Pd", "quadrupole_coupling_size_MHz": 58.3, "highest_NQR_line_MHz": 17.4}, "In": {"Vzz_1e21_V_per_m2": -2.05, "asymmetry": 0.0, "Vzz_axis": "along c", "isotope": "115In", "quadrupole_coupling_size_MHz": 38.3, "highest_NQR_line_MHz": 6.39}, "Te": {"Vzz_1e21_V_per_m2": -1.11, "asymmetry": 0.0}}}, "ground_state": {"method": "r²SCAN", "program": "our DFT code", "energy_above_hull_meV_per_atom": 35, "magnetic_order": "none"}, "notes_on_the_results": {"notes": ["By Löwdin's projections, In's p orbital along the axis of Vzz holds 0.74 electrons, and the two across it 0.67 each on average. These counts move charge from anions to cations, so they compare only between sites with like neighbours, and to about 0.03 electron. In our tests an imbalance of under 0.2 electron followed the gradient poorly.", "The gradient at Pd1, Pd2 and Pd3 is what is left of large parts that cancel. In our repeats of gradients over 0.3 × 10²¹ V/m² that passed our other checks, our DFT code's and VASP's sizes differed by over a quarter at 3 of 36 sites of Pd and 12 of 55 of Pt.", "At Pd1, Pd2, Pd3 and Te, a coarser mesh of k-points may change the gradient by up to a quarter, or by 0.04 × 10²¹ V/m² where it is small."]}, "run_times": {"this_property": ["Our DFT code, r²SCAN single point with electric field gradients (10 atoms, 2,304 k-points): 30 s on 16 vCPUs (Intel Xeon).", "Our DFT code, r²SCAN single point with electric field gradients (10 atoms, 1,024 k-points): 48 s on 4 vCPUs (Intel Xeon).", "Our DFT code, r²SCAN single point (10 atoms, 576 k-points): 48 s on 4 vCPUs (Intel Xeon).", "Together these used 14 vCPU-minutes."]}}